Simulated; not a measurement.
{"formula": "VCo5Ga4", "space_group": "P4/mmm", "property": "Bader charges", "method": {"name": "r²SCAN, with Bader's analysis of the density", "program": "our DFT code", "known_error": "In our tests on over 100 crystals, our DFT code's and VASP's mean charges of an element differed by 0.01 e in the median, and by about 0.3 e at most, in perchlorates, where our DFT code's match a calculation with all the electrons."}, "notes": ["Sites are numbered by element in the order of the structure's list, and are given only where an element's atoms differ by 0.05 e or more.", "A Bader charge is not an oxidation state: in a salt it's usually smaller, and in an alloy it also counts how the atoms share the space.", "Our own script averages the atoms' charges, and gives any maximum of the density on a bond between two like atoms of a non-metal or metalloid to those atoms.", "Electrons between the atoms, as in an electride, count as an atom's unless the density has a maximum there.", "The remaining notes are on the crystal's structure and ground state.", "r²SCAN puts the magnetic metals Cr, Fe and Co too low in energy beside many of their compounds, so one that has been made can seem unstable, most of all where that element is among its competing phases.", "r²SCAN can give a metal moments that are too large, or that the real one lacks, and can choose the wrong order."], "caution": "The crystal's structure or ground state is in some doubt; see the notes after the results.", "structure": {"cell": {"a": 2.858, "c": 14.416}, "sites": [["V", "1a", 0, 0, 0], ["Co", "1d", 0.5, 0.5, 0.5], ["Co", "2h", 0.5, 0.5, 0.0974], ["Co", "2h", 0.5, 0.5, 0.301], ["Ga", "2g", 0, 0, 0.2009], ["Ga", "2g", 0, 0, 0.4004]], "relaxed_in": "r²SCAN", "starting_structure": "a calculated one from the Alexandria database"}, "values": {"mean_charges_e": {"V": 1.0, "Co": -0.42, "Ga": 0.28}, "charges_of_unlike_sites_e": {"Co1": -0.32, "Co2": -0.57, "Co3": -0.33, "Ga1": 0.24, "Ga2": 0.32}, "mean_basin_volumes_Å3": {"V": 9.5, "Co": 12.3, "Ga": 11.7}}, "ground_state": {"method": "r²SCAN", "program": "our DFT code", "energy_above_hull_meV_per_atom": 43, "magnetic_order": "antiferromagnetic"}, "notes_on_the_results": {"notes": ["The remaining notes are on the crystal's structure and ground state.", "In its magnetic order, a distortion strains the crystal by up to 1.4%, which is averaged out in the structure that is given."]}, "run_times": {"this_property": ["Our DFT code, r²SCAN single point with Bader charges (20 atoms, 392 k-points, spin-polarised): 2.9 min on 16 vCPUs (AMD EPYC)."]}}